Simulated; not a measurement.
{"formula": "RbPu2Br7", "space_group": "Cmmm", "property": "refractive index and optical absorption", "method": {"name": "r²SCAN+rVV10 by independent particles, moved to HSE06's gap, without excitons, local fields, phonons or spin–orbit coupling", "program": "dft", "known_error": "We have no test on magnets, and in our tests on 54 other crystals with direct gaps over 1.2 eV, it missed the refractive index measured below the gap by 3% on average."}, "notes": ["Spin–orbit coupling, which is left out, splits a partly filled f shell, and may change the gap and this spectrum markedly.", "The onsets share the error of HSE06's gap. We have no test on such magnets, and in our tests on four magnetic dioxides of actinides HSE06 missed the measured gap by 0.3 eV on average.", "The remaining notes are on the crystal's structure and ground state.", "A partly filled 5f shell has several states in r²SCAN, and a calculation can end in one that is up to 0.1 eV per atom above the lowest, with another gap and another ranking of the magnetic orders.", "r²SCAN puts the filled 5f levels of plutonium too high and the empty ones too low, so the real gap may be much wider than r²SCAN's, as it was by 1.5 to 2 eV in our tests of three dioxides.", "With spin–orbit coupling a gap in r²SCAN+rVV10 is usually too narrow, so it needn't be nearer the real one than the gap without.", "r²SCAN+rVV10 can choose the wrong magnetic order, or give one to a crystal that really has none."], "caution": "Some of these results are doubtful; see the notes after them.", "values": {"refractive_index_at_long_wavelengths": 1.79, "electronic_permittivity": 3.21, "refractive_index_at_589_nm": 1.83, "refractive_index_at_589_nm_by_polarisation": {"along a": 1.84, "along b": 1.87, "along c": 1.8}, "birefringence_at_long_wavelengths": 0.051, "birefringence_at_589_nm": 0.07, "abbe_number": 23, "onset_of_direct_absorption_at_1_per_μm_eV": 3.11, "onset_above_band_gap_eV": 0.11, "onset_of_direct_absorption_at_10_per_μm_eV": 4.45, "direct_absorption_at_589_nm_per_μm": 0, "efficiency_of_an_ideal_solar_cell_0.5_μm_thick_by_direct_absorption_percent": 2.7}, "structure": {"cell": {"a": 9.129, "b": 14.587, "c": 5.672}, "sites": [["Rb", "2a", 0, 0, 0], ["Pu", "4j", 0, 0.3026, 0.5], ["Br", "2c", 0.5, 0, 0.5], ["Br", "4i", 0, 0.289, 0], ["Br", "8q", 0.1871, 0.1364, 0.5]], "relaxed_in": "r²SCAN+rVV10", "starting_structure": "a calculated one from the Alexandria database"}, "ground_state": {"method": "r²SCAN+rVV10", "program": "dft", "energy_above_hull_meV_per_atom": 73, "magnetic_order": "antiferromagnetic"}, "notes_on_the_results": {"notes": ["Every transition is moved up by 2.04 eV, which makes the least direct gap 3.01 eV, as in HSE06. That is also its band gap.", "The transition across r²SCAN+rVV10's least direct gap is forbidden or nearly so: its Kane energy 2|p|²/m is under 0.01 eV. No transition at that point up to 3.0 eV higher has a mean Kane energy of 1 eV.", "Some polarisation reaches 1 per μm at 3.09 eV, but from 3.78 to 3.94 eV none does, and only at 5.10 eV do they all. By axis, it is first reached at 3.29 eV along a, 3.09 eV along b and 5.10 eV along c. In between, the strongest absorption falls back to 0.25 per μm, at 3.83 eV.", "Up to 10 eV, the mean ε₂, smoothed by 0.1 eV, has peaks of 0.57 at 3.4 eV, 0.59 at 4.5 eV, 1.5 at 6.0 eV and 3.5 at 7.7 eV.", "Sunlight (AM1.5G) offers 1.8 mA/cm² above the band gap of 3.01 eV, of which a film 500 nm thick on a mirror, with no reflection at its front, absorbs 1.1. With only the radiative loss of a perfect absorber with that gap, a film's efficiency would be 2.7%. That is as uncertain as the absorption near the edge.", "The shift exceeds the gap that it corrects, so the strength of the absorption near the edge is uncertain. Where that absorption is strong, the index is uncertain too, even at long wavelengths. In a magnet one shift for all transitions is crude, and those within an ion's own shell, which colour many such crystals, are missing. With Pu, spin–orbit coupling could lower the edge by anything from almost nothing to about 1.2 eV, and no value from this spectrum is corrected for that. If p, d or f levels of Pu form a band edge, spin–orbit coupling mixes them, which can brighten a weak or forbidden transition, though not one that parity forbids, and can shrink the spread between polarisations. r²SCAN+rVV10 misplaces the f levels of Pu, so the transitions from or to them are unreliable.", "A weaker band lies below the main absorption, and the onset at 1 per μm may be either's.", "The remaining notes are on the crystal's structure and ground state.", "The ground state's moments on plutonium are the spins alone, without the orbital moments that spin–orbit coupling brings. The real moments on plutonium, and their order, may be quite different, or they may vanish."]}, "run_times": {"this_property": ["HSE06 single point with band energies, 2 runs (20 atoms, 16 k-points, bands at 4 k-points, spin-polarised): 6.5 to 16 min each on 32 vCPUs (Intel Xeon).", "PBEsol+U single point, 2 runs (20 atoms, 4 k-points, spin-polarised): 20 s each on 4 vCPUs (Intel Xeon).", "PBEsol+U search for the lowest filling of the orbitals (20 atoms, 4 k-points, spin-polarised, light settings): 2.1 min on 4 vCPUs (Intel Xeon).", "r²SCAN+rVV10 single point with independent-particle optics, 2 runs (20 atoms, 60 k-points, spin-polarised): 99 s (1 k-point for the optics, 83 empty bands) and 34 min (175 empty bands, k·p interpolation between the k-points) on 16 vCPUs (Intel Xeon).", "Together these used 22 vCPU-hours."]}}